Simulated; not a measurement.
{"formula": "Sr2TiO4", "space_group": "I4/mmm", "property": "relaxed structure and ground state", "method": {"name": "MS2", "program": "VASP 6.6.1", "in_general": "The crystal is relaxed with density functional theory in VASP, a plane-wave PAW code, using MS2, a meta-GGA functional, with spin. DFT starts from a learned potential's guess (PET-MAD or PET-OMat) where that lies near the starting structure, and from the starting structure too where the guess goes far. A few collinear magnetic orders are tried wherever a moment survives, and the relaxation keeps the starting symmetry unless such an order lowers it. All this is at 0 K, for perfectly ordered crystals, without zero-point energy, spin–orbit coupling, a Hubbard U or long-range dispersion forces. VASP gives the energies, forces and stresses, and our own optimiser moves the atoms and the cell, with the stress corrected for the finite cutoff. In our tests, runs on one structure settled in states up to 0.17 eV per atom apart, and volumes were up to 8% too small."}, "structure": {"cell": {"a": 3.885, "c": 12.583}, "sites": [["Sr", "4e", 0, 0, 0.3548], ["Ti", "2a", 0, 0, 0], ["O", "4c", 0, 0.5, 0], ["O", "4e", 0, 0, 0.1579]], "relaxed_in": "MS2", "starting_structure": "a measured one from the Crystallography Open Database", "before_relaxation": {"space_group": "I4/mmm", "cell": {"a": 3.884, "c": 12.6}, "sites": [["Sr", "4e", 0, 0, 0.355], ["Ti", "2a", 0, 0, 0], ["O", "4c", 0, 0.5, 0], ["O", "4e", 0, 0, 0.152]]}}, "values": {"volume_Å3_per_atom": 13.57, "density_g_per_cm3": 5.02, "formation_energy_eV_per_atom": -3.163, "band_gap_eV": 2.36, "least_direct_gap_eV": 2.55, "magnetic_order": "none"}, "measured": ["Measured at an unlisted temperature: a = 3.884 Å and c = 12.600 Å (Miwa et al., Journal of the European Ceramic Society, 2007; COD 1517788). The relaxed volume is 0.1% smaller. In the measured cell, the relaxed fractional coordinates put every atom within 0.08 Å of its measured place."], "notes_on_the_results": {"notes": ["Relaxed Sr₂TiO₄: space group I4/mmm, 7 atoms in the primitive cell, 13.57 Å³ per atom, 5.02 g/cm³", "Neighbours: Sr has 9 O (1 at 2.48, 4 at 2.67 and 4 at 2.75 Å). Ti has 6 O (4 at 1.94 and 2 at 1.99 Å) [TiO₆ octahedron]. O1 has 2 Ti at 1.94 Å (180° apart) and 4 Sr at 2.67 Å. O2 has 1 Ti at 1.99 Å and 5 Sr (1 at 2.48 and 4 at 2.75 Å). The shortest Sr–Ti distance is 3.30 Å, Sr–Sr 3.65 Å and Ti–Ti 3.89 Å.", "Formation energy: −3.163 eV per atom, from fcc Sr (space group Fm-3m), hcp Ti (space group P6_3/mmc) and O₂ molecules.", "Magnetism: no moments survive from a start with parallel spins.", "Band gap (MS2): 2.36 eV, indirect, from the zone-boundary point k = (0.5, 0.5, 0) to Γ. The least direct gap is 2.55 eV, at Γ. Here k is in the reciprocal axes of the conventional cell."]}, "run_times": {"this_calculation": ["VASP, MS2 single point, 2 runs (7 atoms): 57 s (75 k-points, spin-polarised, light settings) and 61 s (243 k-points) on 4 vCPUs (Intel Xeon).", "The learned potential PET-OMat, finite-difference Hessian to precondition DFT's relaxation (7 atoms): 12 s on 4 vCPUs (AMD EPYC).", "VASP, MS2 relaxation (7 atoms, 75 k-points, 3 steps): 1.9 min on 4 vCPUs (Intel Xeon).", "VASP, MS2 single point with band energies (7 atoms, 100 k-points, bands at 73 k-points): 2.4 min on 4 vCPUs (Intel Xeon).", "Together these used 26 vCPU-minutes."]}}